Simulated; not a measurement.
{"material": "amorphous SiO₂/largely crystalline HfO₂ with an oxide layer of 50% P and 50% W", "family": "dipole layers between amorphous silica and largely crystalline hafnia", "design": {"dopant": "W", "codopant": "P", "share": 50}, "added_cations_1e14_per_cm2": {"P": 3.63, "W": 3.63}, "method": "Learned potentials made this structure. NEP89 quenched the two films, and PET-MAD relaxed them, and then, with every mass set to 25 u, melted the middle of the stack at 5000 K, held it at 3200 K for 4.5 ps, cooled it to 1400 K in 9 ps and then to 100 K, and relaxed it. r²SCAN at 500 eV (PAW, Γ point, dipole correction) then relaxed it for up to 12 steps, towards 0.12 eV/Å. Atoms tagged 0 stayed where the potentials put them, and those tagged 2 moved as one body. The undoped stacks' and crystalline oxides' values were calculated beforehand in the DFT code, with the same PAW files. A threshold shift is the vacuum step of a blank, which is the same stack with a layer of HfO₂, less this stack's. In trials with P alone, no chain of bonds joined the silica to the hafnia in 3 of 16 cells. The shift of such a cell is that of two separate faces with the oxide between them, and not of a bonded gate stack.", "check_against_measurements": "This method missed its check: for six elements, differences between mean shifts were 0.32 V off, where 0.25 was allowed and predicting no change gives 0.44. That supports a large change's direction, and not its size. The other quantities are unchecked. No measured shift was compared for P. No measured shift was compared for W.", "limits": "There is no silicon channel, gate metal or fixed charge, and the layer was put at the interface by hand. The potentials have no explicit long-range electrostatics. PET-MAD's energies favour large dipoles more than r²SCAN's do, so it probably exaggerates differences between layers. The slab's free faces can set its gap. The melt's height is fixed by an assumed volume for each oxide, which the added thickness mostly repeats.", "note": "This is one small glass. Its step scatters from glass to glass by 0.6 to 1.2 V, depending on the layer, so only the mean of many is a prediction. A state's shares are as the DFT code divides it among the atoms, and another division would give other shares.", "zero_of_the_shifts": "The blank only adds HfO₂ to HfO₂, which should shift nothing, yet its vacuum step lies 0.26 ± 0.05 V from that of the stack with no layer, for an unknown cause. So the zero of these shifts is unsure by about that much, and those from the blank were mostly more negative than the measured ones.", "threshold_shift_of_all_cells_V": {"mean": -0.335, "standard_error": 0.097, "cells": 124, "mean_from_the_stack_with_no_layer": -0.058}, "r2SCAN": {"vacuum_step_hafnia_less_silica_eV": -2.075, "slab_gap_eV": 3.248, "highest_filled_state_shares": {"Si": 0.01, "O": 0.95, "Hf": 0.0, "P": 0.04, "W": 0.0}, "lowest_empty_state_shares": {"Si": 0.01, "O": 0.39, "Hf": 0.07, "P": 0.0, "W": 0.54}, "threshold_shift_V": 0.242, "largest_force_left_eV_per_angstrom": 0.111, "dopants": {"P": {"effective_coordination_number": 3.87, "oxygen_bond_angstrom": 1.536, "share_of_its_oxygens_on_Si": 0.44, "share_of_its_oxygens_on_Hf": 0.19}, "W": {"effective_coordination_number": 4.31, "oxygen_bond_angstrom": 1.815, "share_of_its_oxygens_on_Si": 0.11, "share_of_its_oxygens_on_Hf": 0.56}}, "Si_O_Si_bridges": 43, "oxygens_on_one_Si": 10, "O_O_bonds": 0}, "structure_from_the_learned_potentials": {"cell_angstrom": [10.5, 10.5, 31.0], "elements": "Si O O O O Si O Si O O O O O O O O Si O O O O Si Si O Si Si Si Si O O O O O O O O O Si O O O Si Si O O O Si O Si Si Si Si O O Si O O O O O O O Si Si O O Si Si O Si O O Hf O O O Hf O O Hf O Hf Hf Hf O O O Hf Hf Hf O O O O O O O O O O O Hf O Hf Hf O O O Hf Hf O Hf O Hf O O O O O Hf Hf O O O O O Hf O O O O Hf Hf O Hf O O O O O O O Hf Hf O O O O O P O O O O W O W P O W O O O P O O O W O O O O O P", "tags": "111110011001101000000000011101110111111111001001100110110110101100000001212111111121211212121212122122221121111111212222212221112212211122221222111111111111111111111111111111", "positions_angstrom": [[1.643, 9.308, 11.499], [5.82, 3.749, 11.076], [8.616, 9.579, 13.472], [2.165, 7.746, 11.515], [4.098, 0.265, 10.416], [8.188, 0.898, 6.988], [1.486, 5.811, 5.339], [3.413, 0.989, 11.658], [0.178, 5.974, 12.32], [5.612, 6.841, 7.335], [10.018, 4.666, 8.598], [8.235, 3.306, 9.907], [8.882, 5.503, 14.248], [2.063, 1.444, 7.959], [8.679, 9.305, 10.614], [3.98, 1.221, 6.01], [5.26, 0.381, 6.581], [0.76, 6.857, 7.654], [5.217, 0.581, 8.182], [10.128, 4.132, 6.092], [8.543, 2.496, 7.314], [6.962, 6.324, 8.134], [1.515, 7.2, 6.248], [6.756, 0.891, 6.176], [4.861, 9.972, 9.29], [1.536, 6.229, 11.455], [9.438, 2.483, 10.659], [7.335, 10.029, 14.313], [9.312, 0.175, 6.014], [2.372, 2.147, 11.168], [8.157, 4.983, 11.764], [2.369, 4.801, 11.474], [3.102, 7.544, 6.462], [0.199, 9.186, 12.18], [4.562, 1.784, 12.474], [2.611, 10.285, 12.403], [6.229, 9.382, 9.912], [8.426, 5.898, 15.744], [1.51, 10.14, 10.08], [10.272, 1.564, 9.584], [6.69, 5.521, 9.516], [5.339, 3.202, 12.519], [1.259, 4.335, 6.052], [4.125, 8.691, 8.597], [1.202, 6.104, 9.886], [7.865, 5.227, 7.268], [2.407, 1.551, 6.329], [8.582, 7.394, 12.332], [9.096, 5.92, 12.684], [0.943, 5.465, 8.475], [9.067, 4.085, 7.347], [7.717, 9.172, 9.319], [8.502, 1.761, 11.838], [0.387, 9.993, 7.878], [9.132, 8.885, 12.116], [7.442, 2.394, 18.031], [1.448, 0.438, 5.633], [3.2, 4.092, 15.5], [4.365, 4.201, 13.332], [7.754, 7.709, 8.567], [0.08, 3.318, 11.468], [8.077, 10.421, 8.333], [7.221, 4.423, 10.572], [1.647, 3.407, 11.87], [0.643, 8.482, 5.695], [5.111, 9.277, 6.256], [0.287, 9.986, 6.255], [4.492, 8.036, 7.14], [2.027, 2.975, 5.595], [0.948, 0.635, 8.879], [1.867, 4.512, 7.555], [1.973, 3.391, 13.493], [8.482, 9.677, 24.123], [5.675, 3.85, 19.745], [4.602, 9.67, 25.609], [3.55, 2.662, 18.451], [9.998, 1.19, 21.428], [6.783, 3.147, 13.288], [5.291, 4.043, 17.145], [1.806, 6.242, 20.158], [2.864, 4.457, 20.214], [4.623, 7.743, 21.586], [0.648, 0.916, 25.22], [8.38, 0.535, 17.472], [7.367, 0.928, 23.839], [9.478, 9.231, 17.408], [0.689, 6.108, 21.895], [5.899, 0.923, 25.233], [7.32, 6.644, 20.236], [3.24, 6.161, 24.129], [3.608, 0.643, 19.874], [1.793, 9.663, 25.647], [5.947, 6.783, 18.648], [4.602, 6.165, 25.61], [3.367, 6.146, 21.998], [1.794, 6.16, 25.647], [3.59, 7.684, 19.86], [7.047, 6.177, 25.661], [1.797, 2.662, 25.646], [9.098, 0.736, 19.684], [4.652, 4.42, 23.645], [0.65, 7.914, 25.224], [4.648, 0.918, 23.648], [0.649, 4.413, 25.223], [2.265, 2.36, 20.09], [2.127, 1.85, 16.42], [4.605, 2.672, 25.602], [7.705, 4.831, 16.711], [7.637, 9.902, 20.249], [10.018, 7.855, 21.591], [8.777, 8.018, 19.983], [2.322, 9.552, 19.533], [1.285, 0.548, 20.694], [9.947, 4.507, 21.387], [9.895, 0.928, 23.636], [0.754, 2.931, 21.362], [9.899, 7.922, 23.64], [4.652, 7.913, 23.651], [9.852, 9.677, 25.594], [5.898, 4.423, 25.235], [8.485, 6.176, 24.128], [5.843, 6.002, 21.468], [7.37, 7.925, 23.843], [7.048, 2.674, 25.655], [7.044, 9.674, 25.652], [6.34, 8.439, 20.918], [4.501, 4.48, 21.363], [6.507, 0.775, 21.126], [2.121, 0.913, 23.832], [9.853, 6.171, 25.602], [8.79, 2.782, 21.954], [8.483, 2.677, 24.124], [3.238, 9.664, 24.13], [9.053, 9.746, 21.972], [4.67, 0.779, 21.54], [8.61, 6.192, 21.892], [9.896, 4.425, 23.639], [2.125, 7.912, 23.839], [7.37, 4.43, 23.844], [2.121, 4.413, 23.834], [3.724, 2.583, 21.856], [9.855, 2.673, 25.596], [5.901, 7.92, 25.238], [3.238, 2.665, 24.125], [8.885, 2.216, 14.314], [1.421, 10.494, 17.973], [9.749, 6.436, 16.557], [5.871, 6.4, 13.865], [1.092, 8.46, 15.719], [7.874, 2.011, 13.287], [1.257, 8.34, 20.836], [3.702, 9.051, 17.886], [6.146, 8.896, 14.326], [7.026, 9.986, 18.441], [3.867, 2.789, 16.719], [1.232, 7.704, 18.49], [4.418, 7.418, 17.809], [2.986, 4.512, 14.02], [0.956, 2.388, 18.564], [6.794, 4.0, 18.239], [6.863, 0.802, 13.419], [5.059, 7.467, 16.049], [7.629, 0.009, 15.781], [1.027, 1.38, 17.4], [3.705, 9.559, 21.998], [4.865, 1.528, 16.17], [0.22, 5.188, 19.667], [0.158, 7.969, 17.046], [10.17, 1.309, 16.753], [7.974, 4.941, 19.373], [7.481, 7.258, 15.641], [2.53, 5.896, 13.879], [3.23, 6.17, 17.776], [6.11, 7.425, 14.865]]}, "structure_after_r2SCAN": {"cell_angstrom": [10.5, 10.5, 31.0], "elements": "Si O O O O Si O Si O O O O O O O O Si O O O O Si Si O Si Si Si Si O O O O O O O O O Si O O O Si Si O O O Si O Si Si Si Si O O Si O O O O O O O Si Si O O Si Si O Si O O Hf O O O Hf O O Hf O Hf Hf Hf O O O Hf Hf Hf O O O O O O O O O O O Hf O Hf Hf O O O Hf Hf O Hf O Hf O O O O O Hf Hf O O O O O Hf O O O O Hf Hf O Hf O O O O O O O Hf Hf O O O O O P O O O O W O W P O W O O O P O O O W O O O O O P", "tags": "111110011001101000000000011101110111111111001001100110110110101100000001212111111121211212121212122122221121111111212222212221112212211122221222111111111111111111111111111111", "positions_angstrom": [[1.754, 9.296, 11.453], [5.927, 3.729, 11.118], [8.796, 9.605, 13.425], [2.325, 7.747, 11.457], [4.138, 0.293, 10.422], [8.188, 0.898, 6.988], [1.486, 5.811, 5.339], [3.5, 0.988, 11.705], [0.302, 6.027, 12.244], [5.612, 6.841, 7.335], [10.018, 4.666, 8.598], [8.318, 3.276, 9.969], [9.194, 5.433, 14.197], [2.063, 1.444, 7.959], [8.708, 9.285, 10.596], [3.98, 1.221, 6.01], [5.26, 0.381, 6.581], [0.76, 6.857, 7.654], [5.217, 0.581, 8.182], [10.128, 4.132, 6.092], [8.543, 2.496, 7.314], [6.962, 6.324, 8.134], [1.515, 7.2, 6.248], [6.756, 0.891, 6.176], [4.861, 9.972, 9.29], [1.672, 6.246, 11.409], [9.521, 2.478, 10.741], [7.559, 9.966, 14.362], [9.312, 0.175, 6.014], [2.466, 2.169, 11.278], [8.263, 4.992, 11.76], [2.48, 4.82, 11.533], [3.102, 7.544, 6.462], [0.303, 9.107, 12.09], [4.684, 1.748, 12.514], [2.688, 10.262, 12.402], [6.235, 9.383, 9.907], [8.865, 5.856, 15.708], [1.584, 10.15, 10.053], [10.318, 1.56, 9.639], [6.75, 5.503, 9.525], [5.458, 3.17, 12.554], [1.259, 4.335, 6.052], [4.125, 8.691, 8.597], [1.343, 6.064, 9.856], [7.865, 5.227, 7.268], [2.407, 1.551, 6.329], [8.673, 7.39, 12.36], [9.237, 5.922, 12.645], [0.943, 5.465, 8.475], [9.067, 4.085, 7.347], [7.722, 9.172, 9.315], [8.619, 1.744, 11.937], [0.387, 9.993, 7.878], [9.23, 8.864, 12.068], [7.947, 2.291, 17.953], [1.448, 0.438, 5.633], [3.483, 4.124, 15.559], [4.494, 4.203, 13.333], [7.754, 7.709, 8.567], [0.178, 3.32, 11.541], [8.077, 10.421, 8.333], [7.307, 4.42, 10.587], [1.747, 3.438, 11.962], [0.643, 8.482, 5.695], [5.111, 9.277, 6.256], [0.287, 9.986, 6.255], [4.492, 8.036, 7.14], [2.027, 2.975, 5.595], [0.948, 0.635, 8.879], [1.867, 4.512, 7.555], [2.099, 3.453, 13.589], [9.251, 9.53, 24.166], [6.258, 3.724, 19.714], [5.37, 9.523, 25.652], [4.155, 2.482, 18.403], [10.701, 1.048, 21.46], [6.892, 3.105, 13.342], [5.771, 4.017, 17.105], [2.473, 6.099, 20.064], [3.523, 4.313, 20.284], [5.329, 7.612, 21.615], [1.417, 0.768, 25.263], [8.882, 0.43, 17.421], [8.136, 0.781, 23.882], [10.032, 9.161, 17.357], [1.432, 5.963, 21.89], [6.668, 0.776, 25.276], [8.021, 6.499, 20.244], [4.008, 6.014, 24.172], [4.29, 0.49, 19.911], [2.562, 9.516, 25.69], [6.553, 6.72, 18.669], [5.371, 6.017, 25.653], [4.111, 6.015, 22.053], [2.563, 6.013, 25.69], [4.26, 7.624, 19.903], [7.816, 6.029, 25.704], [2.566, 2.514, 25.689], [9.759, 0.627, 19.752], [5.421, 4.273, 23.688], [1.419, 7.766, 25.267], [5.417, 0.771, 23.691], [1.418, 4.266, 25.266], [2.968, 2.221, 20.093], [2.584, 1.846, 16.421], [5.374, 2.525, 25.645], [8.187, 4.756, 16.662], [8.349, 9.763, 20.291], [10.727, 7.697, 21.612], [9.481, 7.88, 20.007], [2.948, 9.446, 19.501], [1.968, 0.403, 20.695], [10.716, 4.355, 21.455], [10.664, 0.78, 23.679], [1.479, 2.772, 21.409], [10.668, 7.775, 23.683], [5.421, 7.766, 23.694], [10.621, 9.53, 25.637], [6.667, 4.276, 25.278], [9.254, 6.029, 24.171], [6.546, 5.843, 21.45], [8.139, 7.778, 23.886], [7.817, 2.527, 25.698], [7.813, 9.527, 25.695], [7.058, 8.274, 20.95], [5.181, 4.347, 21.4], [7.208, 0.597, 21.213], [2.89, 0.766, 23.875], [10.622, 6.024, 25.644], [9.517, 2.654, 22.01], [9.252, 2.53, 24.167], [4.007, 9.517, 24.173], [9.782, 9.59, 22.02], [5.365, 0.633, 21.572], [9.328, 6.033, 21.899], [10.665, 4.278, 23.682], [2.894, 7.764, 23.882], [8.138, 4.283, 23.887], [2.89, 4.265, 23.876], [4.442, 2.44, 21.897], [10.624, 2.526, 25.639], [6.67, 7.773, 25.28], [4.006, 2.518, 24.168], [8.986, 2.2, 14.42], [2.027, 10.428, 17.969], [10.218, 6.406, 16.459], [6.264, 6.285, 13.866], [1.626, 8.406, 15.668], [7.984, 1.981, 13.384], [1.923, 8.187, 20.787], [4.329, 8.913, 17.887], [6.418, 8.786, 14.417], [7.648, 9.884, 18.518], [4.32, 2.806, 16.664], [1.801, 7.617, 18.418], [4.972, 7.25, 17.899], [3.16, 4.544, 14.089], [1.558, 2.284, 18.657], [7.31, 3.906, 18.175], [6.993, 0.762, 13.558], [5.471, 7.201, 16.094], [7.985, -0.127, 15.823], [1.57, 1.319, 17.455], [4.436, 9.418, 22.072], [5.261, 1.616, 15.908], [0.868, 5.054, 19.676], [0.702, 7.892, 16.988], [10.687, 1.256, 16.856], [8.531, 4.842, 19.245], [7.885, 7.192, 15.63], [2.718, 5.932, 13.985], [3.776, 5.976, 18.054], [6.488, 7.294, 14.889]]}, "run_times": ["melt and quench of 2 cells with the learned potential PET-MAD, 64 runs (174 atoms): 2,220 to 6,675 s each on 4 vCPUs (AMD EPYC, Intel Xeon).", "r²SCAN relaxation, 128 runs (174 atoms): 137 to 687 s each on 16 vCPUs (AMD EPYC, Intel Xeon).", "HSE06 single point, 4 runs (174 atoms): 412 to 804 s each on 16 vCPUs (AMD EPYC, Intel Xeon)."]}